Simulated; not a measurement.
{"formula": "NdB4", "space_group": "P4/mbm", "property": "optical response and colour of a metal", "method": {"name": "r²SCAN", "program": "our DFT code", "known_error": "In our tests on 21 metals, its reflectance near 633 nm missed the measured one by 4 percentage points in the median, but by 19 to 28 in copper, TiN and AuAl₂, and in an earlier test by 38 in VN."}, "notes": ["The spectrum is that of independent particles, without local fields or spin–orbit coupling. The free electrons' damping isn't calculated, but taken as 0.1 eV. The transitions between bands are smeared by 0.1 eV, and their lifetimes, which would smooth peaks and dips, are left out.", "A reflectance is a flat surface's at normal incidence, and the colour is that of its mirror reflection in daylight. They and ε are means over polarisations. The film is free-standing and has that mean ε, and the sunlight is AM1.5G. The sphere is far smaller than the wavelength, and a value for a range is a mean over photon energy. The dip is the lowest clear local minimum from 390 to 750 nm, and its place is only rough.", "The 4f electrons of Nd are held in the core, so every transition from or to them is missing.", "The lowest plasmon is taken as the first energy at which ε₁ rises through zero with an ε₂ under 2, or under 5 if that zero is sharp. The strongest peak of energy loss can lie far higher. Over 8 eV ε₁ often grazes zero, so the plasmon can be many eV wide, and another zero could have counted. Its energy hasn't been tested against measurement.", "The remaining notes are on the crystal's structure and ground state.", "Nd is calculated as trivalent, with its 4f electrons held in the core, so their moment and levels are left out. Its PAW file is pslibrary's, regenerated with an added f projector that was set by agreement with VASP."], "values": {"unscreened_plasma_energy_of_free_electrons_eV": 3.0, "least_unscreened_plasma_energy_over_polarisations_eV": 2.66, "polarisation_of_plasmon_and_onset": "along c", "lowest_plasmon_eV": 17.62, "interband_onset_eV": null, "reflectance_percent": {"450 nm": 33, "550 nm": 31, "633 nm": 40, "650 nm": 41}, "permittivity_at_633_nm": {"ε1": 1.2, "ε2": 8.2}, "dip_in_reflectance": {"wavelength_nm": 530, "reflectance_percent": 30}, "interband_ε2": {"0.5 eV": 55, "0.75 eV": 49, "1 eV": 31, "1.25 eV": 16, "1.5 eV": 9.9, "2 eV": 7.8, "3 eV": 7.7, "5 eV": 9.2}, "colour_CIELAB": {"L*": 65, "a*": 7, "b*": 1, "C*": 7}, "sunlight_absorbed_by_an_opaque_piece_percent": 51, "daylight_through_a_10_nm_film_percent": 50, "width_of_hyperbolic_range_eV": 0.0, "absorption_of_a_small_sphere_in_water_um2_per_um3": {"400 to 700 nm": 19, "700 to 1350 nm": 8.9}, "mean_interband_ε2_from_800_to_2500_nm": 31}, "structure": {"cell": {"a": 7.239, "c": 4.12}, "sites": [["Nd", "4g", 0.1824, 0.6824, 0], ["B", "4e", 0, 0, 0.2051], ["B", "4h", 0.4117, 0.9117, 0.5], ["B", "8j", 0.0388, 0.1737, 0.5]], "relaxed_in": "r²SCAN", "starting_structure": "a measured one from the Crystallography Open Database"}, "ground_state": {"method": "r²SCAN", "program": "our DFT code", "energy_above_hull_meV_per_atom": 0, "magnetic_order_without_4f_moments": "none"}, "notes_on_the_results": {"notes": ["The free electrons' plasma energy is 3.00 eV (2.7 across c and 3.6 along c). The plasmon is given for light polarised along c, where the crystal conducts best. That polarisation's ε₁ first rises through zero at 2.25 eV, but with an ε₂ of 4.8 that is too damped to count as a plasmon. With such a loss a zero counts only if its width is under a fifth of its energy, and this one's width is 0.53 eV. The lowest zero that is sharp, or has little loss, is the plasmon at 17.62 eV.", "Up to 8 eV, the mean ε₂ of the transitions between bands has a local peak of 11 at 4.5 eV. For light polarised along c, the ε₂ of the transitions between bands is already over 1 at 0.3 eV, the lowest energy that is looked at, so no onset is given. A clear window, in which it stays under 1 just above the plasmon, is looked for only where the plasmon lies under 5 eV.", "At 633 nm, by axis, ε is 3.6 + 8.8i across c and −3.6 + 7.0i along c. Depending on the polarisation, it reflects 35% across c and 51% along c, a contrast of 16 points.", "Between 0.5 and 5 eV, a small sphere of it in water absorbs with its most prominent peak at 2.15 eV, where its cross-section for each volume is 22 μm² per μm³ and ε is −1.7 + 5.3i for the polarisation that absorbs most. By 5 eV that cross-section has risen further, to 37. The sphere's plasmon needs ε₁ near −3.5 and a small ε₂.", "From 1.55 eV to 2.25 eV, ε₁ is negative for one polarisation and positive for another, and that is the widest of several such stretches. But to count as hyperbolic it has to be larger in size than ε₂ in both, and no such range is 0.05 eV wide. Within that stretch it comes nearest at 2.04 eV, where ε is 4.0 + 8.3i across c and −2.9 + 6.2i along c."]}, "run_times": {"this_property": ["Our DFT code, r²SCAN single point with independent-particle optics (20 atoms, 252 k-points, 92 empty bands): 39 min on 4 vCPUs (AMD EPYC)."]}}